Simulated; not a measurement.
{"formula": "CsLiLa2S4", "space_group": "Cmcm", "property": "effective masses", "method": {"name": "r²SCAN+rVV10 without spin–orbit coupling or phonons, as the bare bands' conductivity masses, averaged over each edge's carriers at 300 K", "program": "The DFT code and BoltzTraP2 26.3.1", "known_error": "In our tests against HSE06 with spin–orbit coupling, r²SCAN's mean masses were 8% off for the electrons of 12 semiconductors and 13% off for the holes of nine, which were mostly too light."}, "notes": ["A carrier's mass is the harmonic mean over directions.", "The distance to the next band is the least at one k-point, among the states within 0.1 eV of the edge.", "Coordinates of k are in the reciprocal axes of the conventional cell.", "The remaining notes are on the crystal's structure and ground state.", "The gap in r²SCAN+rVV10 is typically 20 to 30% too narrow, by our tests."], "structure": {"cell": {"a": 4.265, "b": 14.385, "c": 14.502}, "sites": [["Cs", "4c", 0, 0.1047, 0.25], ["Li", "4c", 0, 0.8288, 0.25], ["La", "8f", 0, 0.3662, 0.0589], ["S", "4a", 0, 0, 0], ["S", "4c", 0, 0.4119, 0.25], ["S", "8f", 0, 0.2572, 0.6067]], "relaxed_in": "r²SCAN+rVV10", "starting_structure": "a calculated one from the Alexandria database"}, "values": {"electron_mass_mₑ": 0.77, "electron_masses_by_direction_mₑ": {"along a": 0.42, "along b": 0.97, "along c": 1.9}, "electron_density_of_states_mass_mₑ": 0.88, "effective_density_of_conduction_states_at_300_K_per_cm3": 2.1e+19, "conduction_bottom_at": "zone-boundary point k = (0, 1, 0)", "distance_to_the_next_conduction_band_eV": 0.0, "hole_mass_mₑ": 1.9, "hole_masses_by_direction_mₑ": {"along c": 0.99, "along a": 2.9, "along b": 5.0}, "hole_density_of_states_mass_mₑ": 3.4, "effective_density_of_valence_states_at_300_K_per_cm3": 1.6e+20, "valence_top_at": "near k = (0, 1, 0.39)", "distance_to_the_next_valence_band_eV": 0.0}, "ground_state": {"method": "r²SCAN+rVV10", "program": "dft", "energy_above_hull_meV_per_atom": 0, "magnetic_order": "none"}, "run_times": {"this_property": ["r²SCAN+rVV10 single point with band energies, 6 runs (16 atoms, 24 k-points): from 14 s (bands at 40 k-points) to 51 s (bands at 320 k-points) on 16 vCPUs, summing to 2.6 min.", "r²SCAN+rVV10 single point with band energies (16 atoms, 24 k-points, bands at 1 k-point): 12 s on 4 vCPUs (Intel Xeon).", "BoltzTraP2, band interpolation and Boltzmann transport (16 atoms, 9 bands, 640 irreducible k-points): 21 s on 4 vCPUs (AMD EPYC).", "Together these used 44 vCPU-minutes."]}}